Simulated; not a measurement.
{"material": "perovskite SrTiO₃ with 1 Y for Ti and 1 interstitial H in 8 formula units, in the lowest arrangement found, stress-free", "wanted": "its permittivity, soft modes and gap, as a capacitor's dielectric", "series": ["perovskite SrTiO₃ with 1 M for Ti and 1 interstitial H in 8 formula units, in the lowest arrangement found, stress-free: M changes", "perovskite SrTiO₃ with 1 Y for Ti in 8 formula units, made neutral, in the lowest arrangement found, stress-free: what makes it neutral changes", "perovskite SrTiO₃ with n times 1 Y for Ti and 1 interstitial H, in the lowest arrangement found, stress-free: the share changes", "perovskite ATiO₃ with 1 Y for Ti and 1 interstitial H in 8 formula units, in the lowest arrangement found, stress-free: A changes", "perovskite SrMO₃ with 1 Y for M and 1 interstitial H in 8 formula units, in the lowest arrangement found, stress-free: M changes"], "method": "Plane-wave PAW DFT in VASP 6.6.1 (a patched build, r10), at 0 K and without spin, in a neutral periodic cell, Sr₈Ti₇YHO₂₄. It has a cutoff of 600 eV, mostly the GW potentials, a correction for Pulay stress, and 8 k-points, moved a quarter of a step off Γ. The learned potential PET-MAD relaxed all 4 distinct arrangements of the added and missing atoms. It then searched for distortions from 37 shaken starts, and PBEsol relaxed its lowest 3 minima and went on from the lowest. Each functional relaxed the atoms and the lattice itself, and went on downhill wherever a vibration at Γ was unstable, alone or with a strain, whose stiffness was taken from the learned potential. So only distortions with this cell's period were tried. Force constants are by central differences: along all 120 directions in PBEsol, and along the soft and polar ones (21 in r²SCAN+rVV10 and 19 in the LDA) in the others, with PBEsol's between the rest. Optical permittivities and Born charges are by perturbation theory, which VASP doesn't have for meta-GGAs. So each permittivity that is labelled r²SCAN+rVV10 has that functional's structure and forces, but PBEsol's optical part and Born charges on that structure. For fields of 1 MV/cm, the atoms are relaxed at fixed strain under the field's forces on their zero-field Born charges, with the symmetry that the field leaves. Gaps are on a finer mesh through Γ. A hybrid's is for the r²SCAN+rVV10 structure, as PBEsol's gap there plus the hybrid's change from it on a coarse mesh. The dielectric-dependent hybrid is PBE0 with its share of exact exchange set to 1 over PBEsol's mean optical permittivity there.", "definitions": "Permittivities are relative and at fixed strain, for one domain with classical ions at 0 K, and have no part from moving walls, hopping defects or carriers. a, b and c are the conventional axes of the ideal perovskite structure, as this cell deforms them. Where it shears them, values along a, b and c are along the three perpendicular directions that lie nearest to them. A mean is a third of the trace. A numerical range is for every force constant being 0.1 eV/Å² stiffer or softer, and a permittivity is given as over a value where a direction that carries a dipole is too flat to resolve. The permittivity between two fields is the change in electric displacement over the change in field, each applied to the relaxed cell. An axis's soft mode is the lowest transverse vibration that gives at least a tenth of the ions' permittivity along it, or else the one that gives most. Where several give about a tenth, a slight change in the forces can change which that is. A negative frequency is an imaginary one. A polar distortion is one that allows a polarisation which the ions on their ideal sites wouldn't, and may be only a dopant's off-centring. Shifts are from the nearest ideal sites, less the anions' mean shift. Their polarisation has no part from the electrons, and includes that of the atoms that move around a dopant or vacancy, which isn't ferroelectricity. Space groups hold within 0.012 Å, and coordinations are Hoppe's effective ones. A cell's framework is the bonds of the cations on Ti's sites, up to 1.3 times each one's mean length. The cell counts as its phase while it keeps most of the ideal framework's bonds, gains few others, and keeps roughly its shape, so it may be tilted, distorted, or rebuilt around a dopant.", "known_errors": ["Against measurements, where the first method is judged by marks that were set beforehand. In these checks alone, a cell with any polar distortion counts as having a 1/ε of 0, since none of the measured crystals is ferroelectric.", "1/ε of titanates and KTaO₃ at room temperature, in r²SCAN+rVV10, PBEsol and the LDA: 5 values are off by a mean 46%, 61% and 32%, or with signs −43%, −61% and −12% (mark 20%). That misses. Scored again afterwards, with each polar cell's own permittivity: 5 values are off by a mean 36%, 42% and 32%, or with signs −33%, −41% and −12%.", "1/ε of rutile, titanates and BaZrO₃ under 50 K, in r²SCAN+rVV10, PBEsol and the LDA: 6 values are off by a mean 32%, 49% and 31%, or with signs −27%, −49% and −2.7% (mark 20%). That misses.", "1/ε between undoped oxides or their axes, in r²SCAN+rVV10, PBEsol and the LDA: 20 changes are off by 23%, 24% and 26% of their mean size (mark 50%); the sign is right in 20, 20 and 20 of 20 (mark 80%). That passes. Scored again afterwards, with each polar cell's own permittivity: 20 changes are off by 24%, 26% and 26% of their mean size; the sign is right in 20, 19 and 20 of 20.", "1/ε with doping or alloying, in rutile, perovskites and MgO, where Al in rutile has only a sign, in r²SCAN+rVV10, PBEsol and the LDA: 7 changes are off by 132%, 122% and 136% of their mean size (mark 50%); the sign is right in 8, 5 and 7 of 10 (mark 80%). That misses. Scored again afterwards, with each polar cell's own permittivity: 7 changes are off by 62%, 72% and 63% of their mean size; the sign is right in 8, 6 and 7 of 10.", "Whether a crystal, alloy or strained film is ferroelectric when cold, in r²SCAN+rVV10, PBEsol and the LDA: it's right in 17, 15 and 17 of 19 (mark 80%). That passes.", "SrTiO₃'s permittivity between ±1 MV/cm at room temperature, from a fit that is probably extrapolated, and which of two directions in rutile a field lowers more, in r²SCAN+rVV10, PBEsol and the LDA: 1 value is off by 39%, 54% and 17%, or with signs 39%, 54% and 17% (mark 30%); the sign is right in 1, 1 and 1 of 1 (mark 100%). That misses.", "Undoped oxides' soft modes at room temperature, in r²SCAN+rVV10, PBEsol and the LDA: 11 values are off by a mean 17%, 27% and 15%, or with signs −14%, −27% and −9% (mark 15%). That misses.", "Undoped oxides' lattice constants at room temperature, in r²SCAN+rVV10, PBEsol and the LDA: 12 values are off by a mean 0.2%, 0.3% and 1.2%, or with signs −0.2%, −0.3% and −1.2% (mark 0.5%). That passes.", "Undoped oxides' optical permittivity, which for the first method is PBEsol's on its structure, in r²SCAN+rVV10, PBEsol and the LDA: 7 values are off by a mean 15%, 16% and 15%, or with signs 15%, 16% and 15% (mark 10%). That misses.", "Undoped oxides' gaps, mostly optical ones, in HSE06, the dielectric-dependent hybrid, r²SCAN+rVV10, PBEsol and the LDA: 18 values are off by a mean 8%, 6%, 29%, 42% and 40%, or with signs −2.6%, 3.0%, −29%, −42% and −40% (mark 10%); 11 changes are off by 38%, 20%, 38%, 48% and 43% of their mean size (mark 50%); the sign is right in 10, 11, 10, 9 and 10 of 11 (mark 80%). That passes.", "Undoped SrTiO₃ is slightly ferroelectric here in r²SCAN+rVV10 and PBEsol, but not in the LDA, so a change that undoes this can raise its permittivity. The real crystal isn't polar even when cold, because of its ions' quantum motion, which is left out here.", "A ferroelectric cell's permittivity is that of one frozen domain. So a dopant or strain that makes it more polar can lower it here, and yet raise it at room temperature, by bringing the Curie point nearer. No such permittivity has a check against measurements.", "A finer k-mesh moved a soft mode's force constant by up to 0.1 eV/Å² in rutile, anatase and SrTiO₃, which is about 3% of a permittivity of 100, and 30% of one of 1,000. Equivalent axes can differ by as much. Four cases were repeated whole on finer meshes, which moved their gaps by under 1%.", "In the first 63 repeats in Quantum ESPRESSO, with other potentials, PBEsol's 1/ε differed by a median 3%. Soft crystals differed more: KTaO₃'s permittivity was about 330 here and 2,500 there, and BaO's 109 and 75.", "A doped cell is one arrangement, and not an average over them. So the arrangement, and the cell's shape, can decide the sign of a change, and of a trend with the share.", "The learned potential slightly favours polar forms. Of the first 135 cells that were searched again from another seed, two ended lower, by 1 and 4 meV per formula unit. "], "doubts": ["Some of these results are doubtful; see the notes after them."], "static_permittivity_along_a_b_c": {"r²SCAN+rVV10": [34.5, 68.9, 89.2], "PBEsol": [36.4, 65.5, 79.9], "LDA": [44.9, 67.1, 77.9]}, "mean_static_permittivity": {"r²SCAN+rVV10": 64.2, "PBEsol": 60.6, "LDA": 63.3}, "principal_static_permittivities": {"r²SCAN+rVV10": [34.0, 68.0, 90.6], "PBEsol": [35.6, 64.8, 81.3], "LDA": [43.3, 67.1, 79.4]}, "optical_permittivity_along_a_b_c": {"PBEsol on the r²SCAN+rVV10 structure": [5.21, 5.53, 5.31], "PBEsol": [5.2, 5.52, 5.3], "LDA": [5.39, 5.64, 5.4]}, "along c (the most polarisable axis in PBEsol)": {"static_permittivity's_numerical_range": {"r²SCAN+rVV10": [84.0, 96.1], "PBEsol": [75.4, 85.9], "LDA": [73.6, 84.1]}, "permittivity_between_fields_of_±1_MV_per_cm": {"r²SCAN+rVV10": 127, "PBEsol": 150, "LDA": 106}, "polarisation_gained_in_each_field_uC_per_cm2": {"r²SCAN+rVV10": [5.64, 16.7], "PBEsol": [5.35, 21.02], "LDA": [5.44, 13.2]}, "energy_stored_in_each_field_J_per_cm3": {"r²SCAN+rVV10": [2.55, 8.47], "PBEsol": [2.47, 10.44], "LDA": [2.55, 7.55]}}, "soft_mode_along_a_b_c_per_cm": {"r²SCAN+rVV10": [51, 194, 128], "PBEsol": [53, 197, 127], "LDA": [52, 199, 133]}, "its_share_of_the_ions'_permittivity": {"r²SCAN+rVV10": [0.19, 0.18, 0.16], "PBEsol": [0.2, 0.18, 0.13], "LDA": [0.17, 0.12, 0.13]}, "the_cell's_lowest_and_highest_optical_vibration_per_cm": {"PBEsol": [53, 2735]}, "gap_eV": {"r²SCAN+rVV10": 2.53, "PBEsol": 2.19, "LDA": 2.11, "HSE06": 3.68, "dielectric-dependent hybrid": 3.84}, "dielectric-dependent_hybrid's_share_of_exact_exchange": 0.187, "space_group": {"r²SCAN+rVV10": "P1, with a polar distortion", "PBEsol": "P1, with a polar distortion", "LDA": "P1, with a polar distortion"}, "a_b_c_A": {"r²SCAN+rVV10": [4.055, 3.898, 3.934], "PBEsol": [4.048, 3.89, 3.927], "LDA": [3.994, 3.853, 3.89]}, "angles_deg": {"r²SCAN+rVV10": [90.1, 90.2, 90.0], "PBEsol": [90.2, 90.2, 90.0], "LDA": [90.1, 90.2, 89.9]}, "volume_per_formula_unit_A3": {"r²SCAN+rVV10": 62.19, "PBEsol": 61.84, "LDA": 59.86}, "mean_polar_shift_of_Ti_along_a_b_c_A": {"r²SCAN+rVV10": [0.141, -0.061, 0.034], "PBEsol": [0.147, -0.067, 0.042], "LDA": [0.121, -0.057, 0.035]}, "polarisation_of_the_ions'_shifts_by_formal_charges_uC_per_cm2": {"r²SCAN+rVV10": 21.1, "PBEsol": 23.3, "LDA": 19.9}, "mean_angle_at_the_anions_that_join_octahedra_deg": {"r²SCAN+rVV10": 164.8, "PBEsol": 163.5, "LDA": 163.7}, "what_explains_them_in_r²SCAN+rVV10": {"by_element": {"Sr": {"mean_bond_A": 2.711, "shortest_bond_A": 2.461, "coordination": 10.0, "largest_shift_A": 0.32, "mean_PBEsol_born_charge_along_a_b_c_e": [2.62, 2.48, 2.53]}, "Ti": {"mean_bond_A": 1.932, "shortest_bond_A": 1.818, "coordination": 5.3, "largest_shift_A": 0.22, "mean_PBEsol_born_charge_along_a_b_c_e": [5.61, 6.39, 6.02]}, "Y": {"mean_bond_A": 2.19, "shortest_bond_A": 2.164, "coordination": 6.0, "largest_shift_A": 0.06, "mean_PBEsol_born_charge_along_a_b_c_e": [4.89, 4.76, 4.56]}, "O": {"largest_shift_A": 0.69, "mean_PBEsol_born_charge_along_a_b_c_e": [-2.72, -2.95, -2.8]}, "H": {"mean_bond_A": 0.993, "shortest_bond_A": 0.993, "coordination": 1.0, "largest_shift_A": 0.53, "mean_PBEsol_born_charge_along_a_b_c_e": [0.28, 1.37, 0.29]}}, "framework's_bonds": {"ideal": 48, "lost": 0, "new": 0}, "valence_edge": {"over_the_mean_potential_at_the_oxygen_cores_eV": 122.06, "elements'_shares": {"O": 0.96}}, "conduction_edge": {"over_the_mean_potential_at_the_oxygen_cores_eV": 124.59, "elements'_shares": {"Ti": 0.94}}}, "changes": {"from": "perovskite SrTiO₃, stress-free", "1000 over the mean static permittivity": {"r²SCAN+rVV10": 14.1, "PBEsol": 13.4, "LDA": 14.3, "methods_agree_on_the_sign": "yes"}, "the permittivity between fields of ±1 MV/cm along the most polarisable axis": {"r²SCAN+rVV10": -112.0, "PBEsol": -117.0, "LDA": -89.0, "methods_agree_on_the_sign": "yes"}, "the gap, in eV": {"r²SCAN+rVV10": 0.15, "PBEsol": 0.07, "LDA": 0.13, "HSE06": 0.19, "dielectric-dependent hybrid": 0.42, "methods_agree_on_the_sign": "yes"}}, "r²SCAN+rVV10_structure": {"cell_A": [[8.11, -0.001, -0.012], [-0.001, 7.797, -0.01], [-0.012, -0.01, 7.868]], "fractional_positions": {"Sr": "0.9954 0.9949 0.0079; 0.9741 0.9919 0.5063; 0.9959 0.5032 0.0079; 0.9963 0.4899 0.5010; 0.5146 0.9975 0.0026; 0.5335 0.9965 0.5020; 0.5146 0.5032 0.0073; 0.5159 0.4905 0.4973", "Ti": "0.2657 0.2471 0.2333; 0.2672 0.2534 0.7623; 0.2648 0.7425 0.2539; 0.7639 0.2487 0.2502; 0.7636 0.2492 0.7572; 0.7618 0.7459 0.2560; 0.7485 0.7420 0.7579", "Y": "0.2494 0.7521 0.7442", "O": "0.2541 0.3138 0.0002; 0.9932 0.2510 0.2444; 0.2538 0.0179 0.1919; 0.2446 0.1879 0.4940; 0.9872 0.2748 0.7563; 0.2182 0.0255 0.7983; 0.2348 0.7123 0.0196; 0.9895 0.7554 0.2608; 0.2453 0.5057 0.3031; 0.2515 0.8402 0.4770; 0.9792 0.7307 0.7359; 0.2582 0.4792 0.6799; 0.7424 0.2430 0.0025; 0.4942 0.2594 0.2501; 0.7433 0.0021 0.2575; 0.7492 0.2575 0.4986; 0.4942 0.2334 0.7517; 0.7638 0.0044 0.7438; 0.7548 0.7570 0.0026; 0.4961 0.7471 0.2454; 0.7493 0.4999 0.2414; 0.7390 0.7431 0.4967; 0.5153 0.7734 0.7554; 0.7241 0.4985 0.7597", "H": "0.2495 0.0609 0.4860"}}, "notes_on_the_results": {"doubts": ["In r²SCAN+rVV10, PBEsol and the LDA a field of 1 MV/cm polarises it over 50% more than its static permittivity would, so it's probably driven into or near another form, and may not come back.", "In r²SCAN+rVV10, PBEsol and the LDA the cell is polar, so its permittivity may be a frozen ferroelectric's, and far from that at room temperature."]}, "run_times": ["a search with the learned potential PET-MAD (41 atoms): 255 s on 16 vCPUs (AMD EPYC).", "PBEsol relaxation in VASP, 4 runs (41 atoms): 197 to 952 s each on 32 vCPUs (AMD EPYC, Intel Xeon).", "PBEsol forces on displaced atoms in VASP, 15 runs (41 atoms): 1,000 to 2,524 s each on 32 vCPUs (AMD EPYC, Intel Xeon).", "r²SCAN+rVV10 relaxation in VASP, 2 runs (41 atoms): 1,270 to 1,650 s each on 32 vCPUs (AMD EPYC, Intel Xeon).", "PBEsol permittivity and Born charges by perturbation theory in VASP, 2 runs (41 atoms): 1,447 to 2,201 s each on 32 vCPUs (AMD EPYC, Intel Xeon).", "r²SCAN+rVV10 forces on displaced atoms in VASP, 9 runs (41 atoms): 899 to 1,842 s each on 32 vCPUs (AMD EPYC, Intel Xeon).", "r²SCAN+rVV10 relaxation under constant forces in VASP, 8 runs (41 atoms): 477 to 1,841 s each on 32 vCPUs (AMD EPYC).", "r²SCAN+rVV10 levels on a fine mesh in VASP (41 atoms): 1,003 s on 32 vCPUs (AMD EPYC).", "PBEsol relaxation under constant forces in VASP, 3 runs (41 atoms): 566 to 1,260 s each on 32 vCPUs (AMD EPYC).", "PBEsol levels on a fine mesh in VASP, 2 runs (41 atoms): 702 to 737 s each on 32 vCPUs (AMD EPYC).", "LDA relaxation in VASP (41 atoms): 564 s on 32 vCPUs (AMD EPYC).", "LDA forces on displaced atoms in VASP, 4 runs (41 atoms): 201 to 1,114 s each on 32 vCPUs (AMD EPYC, Intel Xeon).", "LDA permittivity and Born charges by perturbation theory in VASP (41 atoms): 1,750 s on 32 vCPUs (Intel Xeon).", "LDA relaxation under constant forces in VASP, 2 runs (41 atoms): 415 to 912 s each on 32 vCPUs (AMD EPYC).", "LDA levels on a fine mesh in VASP (41 atoms): 667 s on 32 vCPUs (AMD EPYC).", "HSE06 single point in VASP (41 atoms): 875 s on 32 vCPUs (AMD EPYC).", "dielectric-dependent hybrid single point in VASP (41 atoms): 1,111 s on 32 vCPUs (AMD EPYC)."]}